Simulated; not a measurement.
{"formula": "YScMgRu", "space_group": "P4mm", "property": "relaxed structure and formation energy", "method": {"name": "r²SCAN", "program": "dft", "known_error": "On alloys and other crystals with few anions or none in our tests, it missed measured formation enthalpies by 0.05 eV per atom and volumes by 1.5% on average. Its competing phases and elements may have used any of our builds. Put on one zero, their energies agreed within 0.13 meV per atom in nine of ten, but about one magnetic run in fifty ended in another state."}, "notes": ["A learned potential took the relaxation's first steps, and DFT finished it. No distortion of lower symmetry was looked for, except any that an order of spins or orbitals brings, so the crystal may be unstable against one.", "The hull is built from a list of measured and predicted phases of these elements, in the same method. Most of those were relaxed by a learned potential and then loosely by DFT, which in a few left the potential's cell as it was.", "In our tests the cohesive energies of 22 transition metals missed by 0.4 eV per atom on average, and a compound carries its elements' errors in proportion.", "The states at the Fermi level are averaged over about 0.1 eV.", "Our list of phases has no other structure of this formula, so none was compared."], "values": {"formation_energy_eV_per_atom": -0.344, "energy_above_hull_meV_per_atom": 16, "cohesive_energy_eV_per_atom": 4.38, "band_gap_eV": 0.0, "states_at_fermi_level_per_eV_per_atom": 0.53, "unenhanced_sommerfeld_coefficient_mJ_per_K2_per_mol_of_atoms": 1.25, "density_g_per_cm3": 4.86, "volume_Å3_per_atom": 22.15, "magnetic_order": "none", "dimensions_of_bonding": 3, "is_polar": true, "nearest_neighbours_Å": {"Sc–Ru": 2.75, "Y–Ru": 2.94, "Sc–Mg": 3.25}, "neighbours": {"Y": "4 Ru at 2.94 Å, 1 Sc at 3.15 Å, 4 Y at 3.35 Å and 4 Mg at 3.47 Å", "Sc": "4 Ru at 2.75 Å, 1 Y at 3.15 Å, 4 Mg at 3.25 Å and 4 Sc at 3.35 Å", "Mg": "4 Sc at 3.25 Å, 4 Mg at 3.35 Å and 4 Y at 3.47 Å", "Ru": "4 Sc at 2.75 Å and 4 Y at 2.94 Å"}, "shortest_distances_of_other_pairs_Å": {"Ru–Ru": 3.35, "Mg–Ru": 3.63}, "lowest_mixture_of_other_formulas": [{"formula": "Sc3MgRu2", "space_group": "P4/mmm", "share_of_atoms": 0.5, "formation_energy_eV_per_atom": -0.491, "structure_is_from": "the Materials Project"}, {"formula": "Y5Ru2", "space_group": "C2/c", "share_of_atoms": 0.194, "formation_energy_eV_per_atom": -0.323, "structure_is_from": "the Materials Project"}, {"formula": "YMg2", "space_group": "P6_3/mmc", "share_of_atoms": 0.167, "formation_energy_eV_per_atom": -0.108, "structure_is_from": "the Materials Project"}, {"formula": "Y2Mg2Ru", "space_group": "I4/mmm", "share_of_atoms": 0.139, "formation_energy_eV_per_atom": -0.246, "structure_is_by_analogy": true}], "energy_above_that_mixture_meV_per_atom": 16}, "structure": {"cell": {"a": 3.345, "c": 7.916}, "sites": [["Y", "1a", 0, 0, 0], ["Sc", "1a", 0, 0, 0.398], ["Mg", "1b", 0.5, 0.5, 0.6789], ["Ru", "1b", 0.5, 0.5, 0.2206]], "relaxed_in": "r²SCAN", "before_relaxation": {"source": "a calculated one from the Open Quantum Materials Database", "space_group": "P4mm", "cell": {"a": 3.345, "c": 7.9}, "sites": [["Y", "1a", 0, 0, 0], ["Sc", "1a", 0, 0, 0.4009], ["Mg", "1b", 0.5, 0.5, 0.6809], ["Ru", "1b", 0.5, 0.5, 0.2215]]}}, "notes_on_the_results": {"notes": ["The formation energy is relative to hcp Y (ferromagnetic in r²SCAN, unlike the real metal; the moments lower that metal by about 40 meV per Y atom), hcp Sc (ferromagnetic in r²SCAN, unlike the real metal; the moments lower that metal by about 40 meV per Sc atom), hcp Mg and hcp Ru.", "No lower state came from starting with parallel or opposed spins."]}, "run_times": {"relaxation_and_ground_state": ["The learned potential PET-MAD, first guess at the structure, which DFT may not use (4 atoms): 23 s on 4 vCPUs (AMD EPYC).", "r²SCAN single point, 11 runs: from 6 s (4 atoms, 384 k-points, light settings) to 34 s (8 atoms, 256 k-points, spin-polarised, light settings) on 4 vCPUs (AMD EPYC), summing to 2.8 min.", "r²SCAN relaxation (4 atoms, 432 k-points, 6 steps): 15 s on 4 vCPUs (AMD EPYC).", "r²SCAN relaxation (4 atoms, 2,352 k-points, 5 steps): 20 s on 16 vCPUs (AMD EPYC).", "r²SCAN single point with band energies (4 atoms, 486 k-points, bands at 228 k-points): 17 s on 4 vCPUs (AMD EPYC).", "Together these used 20 vCPU-minutes."]}}